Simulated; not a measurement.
{"formula": "Cs2RbCa2F7", "space_group": "I4/mmm", "property": "orbital make-up of the electronic states", "method": {"name": "r²SCAN, with Löwdin's projections of the states", "program": "our DFT code", "known_error": "In our tests on 61 crystals, our DFT code and VASP agreed within 0.05 eV on a centre and 1 point on a share nine times in ten, but another choice of orbitals often changes a share by 10 to 60% of itself, and typically moves a centre by 0.1 eV, or by 0.3 for an early metal's d and 0.7 for a metal's p."}, "notes": ["Our DFT code projects the states on free atoms' orbitals, made orthogonal by Löwdin's method, and our own script averages over energy, so counts and shares are approximate.", "A shell's centre is the mean energy of the middle 80% of its filled states, over all its element's atoms, and its marks are the means around their 10% and 90% points. Its count includes its share of the bonds, so a formally empty shell has one too.", "What a shell has below the lowest energy that is counted, as in the 2s bands of N, O and F, is left out, so its count can be short.", "Energies are from the valence-band top, and states are counted down to −12 eV, or −17 for Cs 5p and Rb 4p. A shell may have gaps between its marks, so its centre is a mean and needn't be a level. Weight in a distant band can pull a mark far out, and the centre too.", "The shares of the highest filled and the lowest empty state are means over any states that are degenerate with them. Those within 0.3 eV can differ, since a flatter band nearby can outweigh that state.", "The empty d shell of Ca is projected on for the shares, and not for the counts.", "The empty d shell of Cs isn't projected on, so the other atoms' shares take in part of that weight.", "The d shell of Ca is wide enough to take in part of the neighbours' states, so its weight in the filled states can be too high.", "These states are calculated without spin–orbit coupling, which would split Cs 5p and Rb 4p.", "The remaining notes are on the crystal's structure and ground state.", "The gap of a halide in r²SCAN is typically 25 to 35% too narrow, by our tests."], "caution": "Some of these results are doubtful; see the notes after them.", "values": {"filled_shells": {"Cs 5p": {"electrons_per_atom": 5.9, "centre_eV": -4.82, "lower_mark_eV": -5.1, "upper_mark_eV": -4.1}, "Rb 4p": {"electrons_per_atom": 6.0, "centre_eV": -7.26, "lower_mark_eV": -7.3, "upper_mark_eV": -7.2}, "F 2p": {"electrons_per_atom": 5.8, "centre_eV": -0.77, "lower_mark_eV": -1.5, "upper_mark_eV": -0.2}}, "shares_within_0.3_eV_of_the_valence_band_top_percent": {"F 2p": 95, "the rest": 4}, "shares_within_0.3_eV_of_the_conduction_band_bottom_percent": {"F 2p": 1, "the rest": 98}, "shares_of_the_highest_filled_state_percent": {"F 2p": 93, "Ca 3d": 1, "the rest": 6}, "shares_of_the_lowest_empty_state_percent": {"the rest": 100}}, "structure": {"cell": {"a": 4.473, "c": 23.731}, "sites": [["Cs", "4e", 0, 0, 0.1862], ["Rb", "2a", 0, 0, 0], ["Ca", "4e", 0, 0, 0.4061], ["F", "2b", 0, 0, 0.5], ["F", "4e", 0, 0, 0.3114], ["F", "8g", 0, 0.5, 0.092]], "relaxed_in": "r²SCAN", "starting_structure": "a calculated one from the Alexandria database"}, "ground_state": {"method": "r²SCAN", "program": "our DFT code", "energy_above_hull_meV_per_atom": 7, "magnetic_order": "none"}, "notes_on_the_results": {"notes": ["The highest energy at which Cs 5p holds most of the states is −4.51 eV, and the next band begins 2.60 eV above that. The highest energy at which Rb 4p holds most of the states is −7.16 eV, and the next band begins 1.85 eV above that.", "The rest of the states lies in shells that aren't named, such as most elements' outer s, or in no orbital, as between the atoms. At the conduction-band bottom it is so large that the named shells are a poor description. Most metals' empty p shells aren't projected on, so their neighbours' counts and shares take in part of that weight."]}, "run_times": {"this_property": ["Our DFT code, r²SCAN single point with density of states, 2 runs (12 atoms, 6×6×6 k-mesh, 13×13×13 k-mesh for the density of states): 13 to 15 s each on 16 vCPUs (AMD EPYC).", "Of these, the runs added for the analysis of the shells (methods run: r²SCAN) used 3.5 vCPU-minutes.", "Of these, the runs added for the analysis of the band edges (methods run: r²SCAN) used 4.0 vCPU-minutes.", "A calculation may also rest on runs that weren't added for it."]}}